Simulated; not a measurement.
{"formula": "SrGeO3", "space_group": "Pm-3m", "property": "relaxed structure and ground state", "method": {"name": "r²SCAN+D3", "program": "dft", "in_general": "The crystal is relaxed with density functional theory in a plane-wave PAW code, using r²SCAN+D3, with spin. That is r²SCAN, a meta-GGA functional, with the D3(BJ) correction for dispersion forces. DFT starts from a learned potential's guess (PET-MAD or PET-OMat) where that lies near the starting structure, and from the starting structure too where the guess goes far. A few collinear magnetic orders are tried wherever a moment survives, and the relaxation keeps the starting symmetry unless such an order lowers it. All this is at 0 K, for perfectly ordered crystals, without zero-point energy, spin–orbit coupling or a Hubbard U. D3 adds an attraction between pairs of atoms, whose strength goes by their elements and their numbers of neighbours. It is used with Becke–Johnson damping and without its three-body term. D4 has one, but its pair terms differ too, since they depend on charges and have other fitted numbers. In the binding between layers, chains or molecules, that difference outweighed the triples in about half of 38 crystals that we compared. For some elements the pairs' strength can change abruptly with the number of neighbours, which put steps of up to 75 meV per atom in the energies of their measured crystals as we scaled the cells. Such steps turned up with Cr, Mn, Fe, Co, Ni, Ge, Mo, Tc, Ru, Pd, In, Sn, W, Re, Tl and Pb, though seldom with some of them."}, "notes": ["The dispersion term of r²SCAN+D3 can change abruptly with an atom's number of neighbours. As we scaled measured crystals' cells, this put steps of up to 5 meV per atom in the energies of some with Ge. We didn't check this crystal or its elements' references for such a step. One could make its cell and energy wrong."], "values": {"volume_Å3_per_atom": 10.9, "density_g_per_cm3": 6.35, "formation_energy_eV_per_atom": -2.51, "band_gap_eV": 1.07, "least_direct_gap_eV": 1.84, "magnetic_order": "none"}, "structure": {"cell": {"a": 3.791}, "sites": [["Sr", "1a", 0, 0, 0], ["Ge", "1b", 0.5, 0.5, 0.5], ["O", "3c", 0, 0.5, 0.5]], "relaxed_in": "r²SCAN+D3", "starting_structure": "a measured one from the Crystallography Open Database", "before_relaxation": {"space_group": "Pm-3m", "cell": {"a": 3.797}, "sites": [["Sr", "1a", 0, 0, 0], ["Ge", "1b", 0.5, 0.5, 0.5], ["O", "3c", 0, 0.5, 0.5]]}}, "measured": ["Measured at 298 K: a = 3.797 Å (Nakatsuka et al., Journal of Mineralogical and Petrological Sciences 113, 280, 2018; COD 1551299). That crystal was made under high pressure. The relaxed volume is 0.5% smaller."], "notes_on_the_results": {"notes": ["Relaxed SrGeO₃: space group Pm-3m, 5 atoms in the primitive cell, 10.90 Å³ per atom, 6.35 g/cm³", "Neighbours: Sr has 12 O at 2.68 Å [SrO₁₂ cuboctahedron]. Ge has 6 O at 1.90 Å [GeO₆ octahedron]. O has 2 Ge at 1.90 Å (180° apart) and 4 Sr at 2.68 Å. The shortest Sr–Ge distance is 3.28 Å, Sr–Sr 3.79 Å and Ge–Ge 3.79 Å.", "Formation energy: −2.510 eV per atom, from fcc Sr (space group Fm-3m, ferromagnetic in r²SCAN+D3, unlike the real metal; the moments lower it by about 8 meV per atom), Ge (space group Fd-3m) and O₂ molecules.", "Magnetism: no moments survive from a start with parallel spins.", "Band gap (r²SCAN+D3): 1.07 eV, indirect, from R to Γ. The least direct gap is 1.84 eV, at Γ."]}, "run_times": {"this_calculation": ["The learned potential PET-MAD, first guess at the structure, which DFT may not use (5 atoms): 11 s on 4 vCPUs (Intel Xeon).", "r²SCAN+D3 single point, 2 runs (5 atoms): 4 s (256 k-points, spin-polarised) and 4 s (686 k-points) on 4 vCPUs (AMD EPYC).", "r²SCAN+D3 relaxation (5 atoms, 500 k-points, 5 steps): 6 s on 4 vCPUs (AMD EPYC).", "r²SCAN+D3 single point with band energies, 2 runs (5 atoms, 256 k-points): 3 s (bands at 16 k-points) and 5 s (bands at 72 k-points) on 4 vCPUs (AMD EPYC).", "s-dftd3, D3 dispersion energies at several volumes (5 atoms): 1 s on 4 vCPUs (Intel Xeon).", "Together these used 2.3 vCPU-minutes."]}}